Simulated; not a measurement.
{"molecule": "WCl5(NEtMe)", "what": "The cross section and rate for the ionisation of pentachloro(ethylmethylamido)tungsten by electrons, with its polarisability, in the gas", "formula": "C3H8Cl5NW", "ligands": {"NEtMe": "ethylmethylamido"}, "about": "Each species is calculated as one molecule in vacuum, in its lowest form found. Molecules are chosen to fill series, and some have never been made.", "series": ["The ions of WCl5X, in the gas"], "method": {"structure": "The lowest form found of the neutral, a singlet, from starts that the learned potential OrbMol-v2 proposed. It was relaxed in ωB97X-D3(BJ), in PySCF.", "cross_section": "The binary-encounter-Bethe (BEB) model of Kim and Rudd (Phys. Rev. A 50, 3954), a formula with no fitted constant, on the binding and kinetic energies of Hartree–Fock orbitals from PySCF 2.15.1. Those are in def2-TZVP. The level with the largest share (97%) of the orbital that ωB97X-D3(BJ)'s ion lacks is moved to ωB97M-V's vertical ionisation energy, as is any that lies above that, and the others keep Hartree–Fock's energies, which are often too deep. The rates depend strongly on those levels, so they're rougher than the peak. It's the total over all the ions that a collision gives, but leaves out excitation followed by autoionisation. Orbitals of like energies are listed together. Atoms beyond Ne have that basis uncontracted, and SBKJC core potentials, after Huo and Kim (Chem. Phys. Lett. 319, 576). Ionisation from those cores is left out.", "on_G₀W₀'s_levels": "The same sum, on ωB97X-D3(BJ)'s orbitals in that basis, with their binding energies from PySCF's G₀W₀ (density-fitted, by analytic continuation), and with no level moved. Each estimates a band of the photoelectron spectrum, without spin–orbit coupling, though beyond about 20 eV a real band often breaks up into satellites. Levels that DFT puts deeper than 40 eV only keep DFT's energies, and are marked so. A level's make-up is Löwdin's, in the free atoms' orbitals.", "dipole_and_polarisability": "ωB97M-V without its VV10 term, in PySCF, with all electrons in x2c-TZVPPall and diffuse functions. The polarisability is the electronic part alone, from the dipole in small static fields."}, "checks_against_measurements": ["On 1 measured peak cross section of a transition metal's compound, BEB on Hartree–Fock's levels is off by 0.30 Å² (2.0%), but that is too few to judge. BEB on G₀W₀'s levels is off by 9.7%.", "The rates, and the cross sections away from the peak, aren't checked.", "On 23 measured first photoelectron bands of transition metals' compounds (mostly closed shells), G₀W₀ is off by a mean of 0.25 eV (2.6%) and at most 0.7 eV, which passes the limit of 5% that was set beforehand. Their deeper levels aren't checked.", "On 16 measured polarisabilities (of hydrides, halides, three metallocenes and OsO4), ωB97M-V is off by a mean of 0.31 Å³ (3.6%), which passes the limit of 6% that was set beforehand, as do its trends. It had no case like this one, so this counts as unchecked."], "vertical_ionisation_energy_eV": {"ωB97M-V": 9.59, "PBE0-D3(BJ)": 9.35, "r²SCAN-D4": 9.18, "B2GP-PLYP-D3(BJ)": 9.6}, "Hartree–Fock_orbitals_[binding_eV,kinetic_eV,electrons]": [[10.9, 38.9, 2, "moved to the ionisation energy"], [11.7, 25.8, 6], [12.5, 26.0, 8], [13.7, 28.2, 4], [14.2, 25.4, 2], [14.6, 27.9, 2], [14.7, 24.1, 4], [15.0, 30.9, 2], [15.3, 22.8, 2], [15.9, 29.2, 4], [16.4, 29.1, 2], [16.5, 24.2, 2], [16.9, 30.9, 2], [17.8, 32.2, 2], [18.7, 29.2, 2], [19.6, 30.9, 2], [23.2, 38.1, 2], [26.0, 38.1, 2], [28.5, 36.5, 2], [29.3, 16.4, 6], [29.7, 15.9, 2], [30.4, 14.4, 2], [34.4, 47.7, 2], [59.2, 50.6, 6], [99.9, 37.1, 2], [307.1, 435.9, 6], [425.9, 602.0, 2]], "BEB_cross_section_Å²": {"10 eV": 0.0522, "12 eV": 0.418, "15 eV": 2.87, "20 eV": 9.32, "30 eV": 18.7, "50 eV": 26.7, "70 eV": 28.4, "100 eV": 27.6, "200 eV": 21.8, "500 eV": 12.7, "1000 eV": 7.71}, "its_peak": {"eV": 74, "Å²": 28.4}, "BEB_rate_coefficient_for_Maxwellian_electrons_m³_per_s": {"kT = 2 eV": {"value": 4.4e-16, "with_the_methods'_highest_and_lowest_ionisation_energies": [4.4e-16, 4.8e-16]}, "kT = 3 eV": {"value": 4.3e-15, "with_the_methods'_highest_and_lowest_ionisation_energies": [4.3e-15, 4.5e-15]}, "kT = 5 eV": {"value": 3.2e-14, "with_the_methods'_highest_and_lowest_ionisation_energies": [3.2e-14, 3.3e-14]}, "kT = 10 eV": {"value": 1.8e-13, "with_the_methods'_highest_and_lowest_ionisation_energies": [1.8e-13, 1.9e-13]}}, "on_G₀W₀'s_levels": {"G₀W₀_levels_[binding_eV,kinetic_eV,electrons,make-up]": [[9.9, 39.8, 2, "40% N 2p, 36% Cl 3p"], [10.6, 26.1, 6, "99% Cl 3p"], [11.2, 30.2, 2, "83% Cl 3p"], [11.3, 25.2, 6, "98% Cl 3p"], [12.4, 28.9, 4, "66% Cl 3p"], [12.8, 25.5, 2, "86% Cl 3p"], [13.3, 25.2, 4, "63% Cl 3p"], [13.4, 28.9, 2, "37% C 2p, 29% H 1s"], [13.8, 31.0, 2, "41% C 2p, 28% H 1s"], [13.9, 25.5, 2, "50% Cl 3p, 22% W 5d"], [14.2, 28.8, 2, "39% C 2p, 29% Cl 3p"], [14.4, 29.7, 2, "60% Cl 3p, 31% W 5d"], [14.7, 24.5, 2, "70% Cl 3p"], [14.8, 28.5, 2, "53% C 2p, 29% H 1s"], [15.3, 31.8, 2, "42% C 2p, 21% H 1s"], [16.0, 32.8, 2, "43% C 2p, 24% N 2p"], [16.8, 29.9, 2, "46% C 2p, 23% N 2p"], [17.6, 30.6, 2, "43% C 2p, 23% N 2p"], [20.5, 39.0, 2, "30% H 1s, 26% C 2s"], [22.7, 39.0, 2, "36% C 2s, 28% H 1s"], [24.3, 16.2, 4, "93% Cl 3s"], [24.7, 16.7, 4, "86% Cl 3s"], [24.7, 37.3, 2, "49% C 2s, 22% H 1s"], [25.3, 14.6, 2, "77% Cl 3s"], [28.9, 48.0, 2, "44% N 2s, 25% C 2s"], [52.9, 50.4, 6, "98% W 5p", "DFT's"], [88.9, 37.5, 2, "97% W 5s", "DFT's"], [281.0, 435.5, 6, "99% C 1s", "DFT's"], [394.4, 601.4, 2, "100% N 1s", "DFT's"]], "BEB_cross_section_Å²": {"10 eV": 0.00599, "12 eV": 1.09, "15 eV": 5.13, "20 eV": 13.2, "30 eV": 24.0, "50 eV": 32.4, "70 eV": 33.7, "100 eV": 32.4, "200 eV": 25.2, "500 eV": 14.5, "1000 eV": 8.72}, "its_peak": {"eV": 70, "Å²": 33.7}, "BEB_rate_coefficient_for_Maxwellian_electrons_m³_per_s": {"kT = 2 eV": 7.5e-16, "kT = 3 eV": 6.7e-15, "kT = 5 eV": 4.6e-14, "kT = 10 eV": 2.4e-13}, "agreement": "Its first level, at 9.95 eV, is 4% above ωB97M-V's vertical ionisation energy. Its peak is 19% above that on Hartree–Fock's levels, and its rate at kT = 3 eV is 58% above theirs."}, "in_ωB97M-V": {"dipole_moment_D": 5.87, "mean_polarisability_Å³": 26.3}, "atoms_in_ωB97X-D3(BJ)_Å": "W 0.000 0.000 0.000; Cl 0.571 2.209 -0.244; Cl -2.135 0.470 -0.718; Cl 2.168 -0.429 0.630; Cl -0.544 -2.230 0.209; Cl 0.561 -0.428 -2.211; C 0.810 0.080 3.883; C 0.245 0.995 2.802; N -0.561 0.246 1.817; C -1.760 -0.343 2.402; H 1.449 0.667 4.559; H 1.425 -0.713 3.432; H 0.018 -0.387 4.486; H 1.056 1.511 2.279; H -0.413 1.768 3.234; H -2.573 -0.341 1.666; H -1.554 -1.390 2.681; H -2.065 0.224 3.293", "run_times": ["ωB97X-D3(BJ) relaxations of a neutral species, with its vibrations, and its single points in four functionals and with spin–orbit coupling, and its ions at that structure, its Hartree–Fock orbitals and its dipole in small fields, in PySCF (18 atoms): 2,043 s on 16 vCPUs (AMD EPYC).", "ωB97X-D3(BJ) single points of a neutral and its cation, with the neutral's Hartree–Fock orbitals and G0W0 levels, in PySCF (18 atoms): 449 s on 16 vCPUs (Intel Xeon)."]}